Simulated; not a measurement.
{"series": "N in place of As at the dislocations of BAs", "what_changes": "the dislocation", "about": "These values are gathered from the members' own records, and the series may have further members that aren't given here. A pair of members is compared in the methods that have both. The methods disagree on it if two put it in opposite orders, each by more than any stated margin, and it's otherwise too close to tell if one is within that margin. Signs are counted likewise. A percentage is null where the mean size is within the margin. Agreement between methods doesn't show that they're right.", "quantities": [{"quantity": "the binding energy at the best place found, with the Fermi level at mid-gap unless a note says otherwise, in eV (positive for attraction)", "methods_and_checks": ["Plane-wave PAW DFT, on periodic arrays of dislocations 1 to 4 nm apart. r²SCAN relaxed the structures, and the other methods are single points. This kind of calculation missed its small check against measurements. In Si, r²SCAN binds neutral O 44% and neutral B 90% more strongly than measured, and neutral Au 53% more weakly, though measurements average over sites. A weaker check of sites, mostly against images of nitride alloys, passed with 9 of 10: in eight cases in GaN, AlN and diamond (four from one experiment) r²SCAN puts the solute on the observed side of the core, as its size alone would, and in GaN it picks the dislocation that gathers more Al, but not the one that gathers more Mg. Binding energies in other hosts, and the charge levels, are unchecked."], "members": [{"member": "90° Shockley partial (As core; double period)", "note": "Its charge is −2 at the core and 0 in the perfect crystal. Its Fermi level is 15% of the way up the gap. Its record lists doubts."}, {"member": "90° Shockley partial (B core; double period)", "note": "In r²SCAN the clean cell would itself take up charge at that Fermi level, so the neutral line isn't the true reference there.", "r²SCAN": 0.99, "HSE06": 0.95, "dielectric-dependent r²SCAN hybrid": 1.02}, {"member": "30° Shockley partial (As core)", "note": "Its charge is −2 at the core and 0 in the perfect crystal. In r²SCAN the clean cell would itself take up charge at that Fermi level, so the neutral line isn't the true reference there. Its record lists other doubts.", "r²SCAN": 2.22, "HSE06": 2.02, "dielectric-dependent r²SCAN hybrid": 2.21}, {"member": "30° Shockley partial (B core)", "note": "In r²SCAN the clean cell would itself take up charge at that Fermi level, so the neutral line isn't the true reference there.", "r²SCAN": 0.73, "HSE06": 0.76, "dielectric-dependent r²SCAN hybrid": 0.75}]}]}